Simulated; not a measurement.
{"material": "amorphous Ga₁₉Si₁₁Te₅₁Se₁₉", "nominal_atomic_percent": {"Ga": 19.0, "Se": 19.0, "Si": 11.0, "Te": 51.0}, "how_its_cells_were_made": "A learned potential (a NEP) cooled 6 melts of about 100 atoms (starting temperature 1200 K) at 0.7 K/ps, under 0.3 GPa, and another, PET-MAD, annealed them. VASP, in r²SCAN+rVV10 without spin, then relaxed each glass's atoms and volume at 0 K. The melts were cooled under a load, which was chosen to bring six trial glasses near their measured densities. So fast a quench leaves more disorder than a real glass has, and the composition may really crystallise or unmix.", "cell": "Number 5 of 6. One cell's values scatter about the glass's.", "atoms_in_the_cell": {"Ga": 18, "Se": 19, "Si": 11, "Te": 50}, "structure": {"method": "A learned potential's quench, last relaxed in r²SCAN+rVV10 by our DFT code.", "cubic_cell_side_angstrom": 14.875, "positions_angstrom": {"Ga": [[0.43, 5.48, 7.73], [6.21, 5.5, 1.0], [2.96, 11.9, 2.73], [5.63, 6.46, 12.82], [4.93, 12.99, 14.79], [13.36, 12.18, 8.68], [12.23, 9.62, 6.1], [13.46, 8.81, 12.21], [6.03, 2.52, 13.56], [11.4, 1.37, 1.24], [0.75, 11.42, 5.8], [2.88, 7.79, 0.55], [12.54, 6.62, 9.28], [6.7, 10.37, 2.44], [12.5, 11.68, 12.65], [1.96, 13.93, 8.07], [0.09, 8.95, 3.04], [11.15, 0.37, 12.75]], "Se": [[2.41, 0.14, 10.17], [2.13, 5.67, 14.24], [12.64, 9.88, 14.16], [6.8, 1.38, 11.56], [1.34, 2.88, 1.8], [0.86, 11.74, 8.22], [3.66, 2.56, 13.68], [3.04, 14.28, 2.86], [3.0, 13.77, 13.58], [11.93, 11.86, 6.78], [12.22, 4.32, 8.75], [4.54, 10.88, 1.19], [5.24, 7.55, 0.09], [4.6, 4.19, 2.18], [7.16, 4.74, 13.72], [11.44, 2.61, 5.52], [4.29, 5.25, 11.26], [13.11, 14.61, 0.82], [14.71, 7.47, 8.92]], "Si": [[3.73, 13.63, 11.43], [13.42, 0.22, 13.51], [5.23, 11.82, 8.57], [3.04, 3.8, 0.6], [6.88, 3.64, 7.69], [5.25, 6.72, 9.83], [12.02, 4.59, 6.52], [2.98, 3.51, 7.68], [6.03, 14.1, 11.47], [9.41, 2.06, 6.4], [14.38, 3.51, 0.58]], "Te": [[7.07, 6.11, 8.18], [3.72, 11.25, 10.47], [10.09, 6.16, 5.99], [10.14, 12.84, 12.64], [14.63, 13.14, 12.52], [14.54, 5.99, 0.09], [1.14, 3.57, 9.32], [9.6, 0.16, 2.69], [1.98, 9.76, 13.99], [7.53, 1.47, 0.56], [14.19, 5.11, 5.42], [12.48, 3.52, 2.18], [8.26, 11.0, 6.19], [0.43, 0.67, 6.64], [14.72, 8.98, 5.68], [8.81, 10.34, 0.69], [11.42, 13.99, 4.57], [1.09, 8.35, 11.78], [8.11, 6.38, 2.56], [3.3, 10.82, 5.18], [6.29, 8.48, 11.31], [12.81, 7.65, 2.34], [12.27, 10.39, 10.26], [3.36, 7.84, 8.56], [2.41, 7.78, 3.1], [6.38, 8.12, 3.77], [7.41, 3.1, 5.26], [10.89, 9.09, 3.81], [0.06, 13.26, 4.11], [6.94, 12.37, 4.13], [3.08, 5.88, 6.6], [7.05, 13.42, 9.23], [14.33, 2.57, 13.11], [4.97, 2.47, 8.78], [5.48, 14.54, 1.95], [13.17, 14.73, 9.36], [9.38, 7.76, 11.71], [4.13, 13.2, 6.59], [10.79, 8.12, 7.83], [0.44, 11.39, 1.94], [10.58, 14.44, 10.19], [2.47, 2.17, 5.55], [10.58, 11.7, 2.76], [12.03, 6.62, 11.86], [8.89, 2.56, 8.8], [6.17, 9.73, 7.46], [9.44, 14.42, 6.51], [9.0, 7.73, 14.47], [9.95, 2.29, 14.03], [6.79, 12.38, 13.15]]}}, "density": {"method": "The volume that VASP's r²SCAN+rVV10 gave after the learned potential's quench.", "known_error": "It was about 4% under the measured density in 32 chalcogenide glasses and films.", "g_per_cm3": 4.76}, "thermal_conductivity": {"method": "Calculated by the harmonic theory of Allen and Feldman, in r²SCAN+rVV10 without spin, by our plane-wave PAW DFT code. That relaxed the cell's atoms again at its volume, to 0.003 eV/Å, and found its force constants by perturbation theory, at 420 eV and Γ. They were interpolated to 4×4×4 wavevectors, with the long-ranged forces of the Born charges. A mode's diffusivity sums its couplings to the others by the heat flux, and we gave that sum's delta function a Gaussian's standard deviation of 0.35 meV, which is four spacings of the lower half of the modes. The modes have Bose–Einstein statistics, and the structure is frozen at every temperature. Anharmonicity, the long free paths of sound waves, any electrons' heat and a film's interfaces are left out.", "known_error": "It usually reads low, and it failed its check on changes. For about 35 chalcogenide glasses and films at room temperature, it gave a median of about 0.75 of the measured value, and 0.6 to 1.15 for eight in ten. Most bulk selenides read about 0.7, as did Ge₂Sb₂Te₅, the best-measured film, while one laboratory's films and two Te-rich glasses mostly read high. It followed the changes among bulk Ge–Ga–Se glasses, but among like tellurides it did worse than assuming none. Other temperatures are unchecked, and many such glasses soften or crystallise below 600 K.", "at_300_k_w_per_m_k": 0.123, "along_x_y_and_z_at_300_k_w_per_m_k": [0.136, 0.116, 0.117], "by_temperature_w_per_m_k": {"100 K": 0.115, "150 K": 0.12, "200 K": 0.122, "250 K": 0.123, "300 K": 0.123, "400 K": 0.124, "500 K": 0.124, "600 K": 0.124}}, "dielectric_response": {"method": "Perturbation theory in r²SCAN+rVV10 by our DFT code, on one shifted k-point, with the ions' part from the harmonic modes at Γ. One soft mode can dominate that part in a cell.", "known_error": "These weren't checked against measurements, and defect levels in a quenched cell's gap can inflate them. In 99 chalcogenide cells the electronic constant was a median 6% above that of a method in VASP, and the static one 9%. In this cell, the program warned that the k-points may be too few for this response.", "electronic_dielectric_constant": 9.48, "static_dielectric_constant": 14.3, "mean_born_charges_e": {"Ga": 2.31, "Se": -1.75, "Si": 2.19, "Te": -0.65}}, "run_times": ["r²SCAN+rVV10 relaxation, perturbation theory with a field and Allen–Feldman sums in our DFT code (98 atoms): 3,620 s on 16 vCPUs (AMD EPYC)."]}